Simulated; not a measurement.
{"formula": "RhCu6", "space_group": "R-3m", "property": "Bader charges", "method": {"name": "r²SCAN, with Bader's analysis of the density", "program": "our DFT code", "known_error": "In our tests on over 100 crystals, our DFT code's and VASP's mean charges of an element differed by 0.01 e in the median, and by about 0.3 e at most, in perchlorates, where our DFT code's match a calculation with all the electrons."}, "notes": ["A Bader charge is not an oxidation state: in a salt it's usually smaller, and in an alloy it also counts how the atoms share the space.", "Our own script averages the atoms' charges, and gives any maximum of the density on a bond between two like atoms of a non-metal or metalloid to those atoms.", "Electrons between the atoms, as in an electride, count as an atom's unless the density has a maximum there."], "structure": {"cell": {"a": 4.064, "c": 17.449}, "sites": [["Rh", "3a", 0, 0, 0], ["Cu", "6c", 0, 0, 0.1441], ["Cu", "6c", 0, 0, 0.2815], ["Cu", "6c", 0, 0, 0.4269]], "relaxed_in": "r²SCAN", "starting_structure": "a calculated one from the Alexandria database"}, "values": {"mean_charges_e": {"Rh": -0.38, "Cu": 0.06}, "mean_basin_volumes_Å3": {"Rh": 15.5, "Cu": 11.3}}, "ground_state": {"method": "r²SCAN", "program": "our DFT code", "energy_above_hull_meV_per_atom": 38, "magnetic_order": "none"}, "run_times": {"this_property": ["Our DFT code, r²SCAN single point with Bader charges (7 atoms, 1,323 k-points): 27 s on 4 vCPUs (AMD EPYC)."]}}